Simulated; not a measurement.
{"formula": "Ba4Mn3ThO12", "space_group": "R-3m", "property": "effective masses", "method": {"name": "r²SCAN+U without spin–orbit coupling or phonons, as the bare bands' conductivity masses, averaged over each edge's carriers at 300 K", "program": "The DFT code and BoltzTraP2 26.3.1"}, "notes": ["A carrier's mass is the harmonic mean over directions.", "The distance to the next band is the least at one k-point, among the states within 0.1 eV of the edge.", "The masses are averaged over magnetic domains.", "The moments are held in their order, which a real crystal may have lost at 300 K. Another order, even of nearly the same energy, can halve or double a heavy mass.", "These masses can depend strongly on the U, and with the same U two codes differed by a quarter in one of our tests. Real carriers in such a crystal may hop as small polarons, which are left out.", "In reality an actinide's 5f bands are much changed by spin–orbit coupling and by correlation, which are left out, so the figures for any edge that is made of them are only a rough guide.", "The remaining notes are on the crystal's structure and ground state.", "In our tests on oxides, the gap in r²SCAN with a U missed measured ones by 0.5 eV on average, and was about as often too wide as too narrow.", "r²SCAN+U can choose the wrong magnetic order, or give one to a crystal that really has none."], "caution": "Some of these results are doubtful; see the notes after them.", "structure": {"cell": {"a": 5.834, "c": 29.235}, "sites": [["Ba", "6c", 0, 0, 0.2228], ["Ba", "6c", 0, 0, 0.3681], ["Mn", "3a", 0, 0, 0], ["Mn", "6c", 0, 0, 0.0857], ["Th", "3b", 0, 0, 0.5], ["O", "18h", 0.1462, 0.8538, 0.9589], ["O", "18h", 0.155, 0.845, 0.1199]], "relaxed_in": "r²SCAN+U (U = 1.7 eV on Mn)", "starting_structure": "a guess, made by putting other elements into another crystal's structure, and relaxing or resizing it with learned potentials"}, "values": {"electron_mass_mₑ": 27, "electron_masses_by_direction_mₑ": {"in the ab plane": 25, "along c": 31}, "electron_density_of_states_mass_mₑ": 15, "effective_density_of_conduction_states_at_300_K_per_cm3": 1.5e+21, "distance_to_the_next_conduction_band_of_its_spin_eV": 0.0, "hole_mass_mₑ": 2.8, "hole_masses_by_direction_mₑ": {"in the ab plane": 2.3, "along c": 5.5}, "hole_density_of_states_mass_mₑ": 2.4, "effective_density_of_valence_states_at_300_K_per_cm3": 9.3e+19, "distance_to_the_next_valence_band_of_its_spin_eV": 0.05}, "ground_state": {"method": "r²SCAN+U", "program": "dft", "energy_above_hull_meV_per_atom": 10, "magnetic_order": "antiferromagnetic"}, "notes_on_the_results": {"notes": ["The magnetic cell is twice as large as the crystal's primitive cell. That folds the bands, so the next band can be the same one, brought from another wavevector."], "on_the_method": {"known_error": "We have no test on magnets or on bands as narrow as its electrons', whose masses depend strongly on the functional and the U, and whose real carriers often hop as small polarons."}}, "run_times": {"this_property": ["r²SCAN+U single point with band energies, 7 runs (40 atoms, 80 k-points, spin-polarised): from 57 s (bands at 26 k-points) to 5.2 min (bands at 160 k-points) on 16 vCPUs (Intel Xeon), summing to 21 min.", "BoltzTraP2, band interpolation and Boltzmann transport (40 atoms, 38 bands, 148 irreducible k-points): 13 s on 4 vCPUs (AMD EPYC).", "Together these used 5.5 vCPU-hours."]}}